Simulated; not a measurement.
{"formula": "Ba4BiOTe", "space_group": "Cmcm", "property": "relaxed structure and formation energy", "method": {"name": "r²SCAN+rVV10", "program": "dft"}, "notes": ["A learned potential took the relaxation's first steps, and DFT finished it. No distortion of lower symmetry was looked for, except any that an order of spins or orbitals brings, so the crystal may be unstable against one.", "The values with spin–orbit coupling rest on a further run, with no atom moved. All the others leave it out.", "The hull is built from a list of measured and predicted phases of these elements, in the same method. Most of those were relaxed by a learned potential and then loosely by DFT, which in a few left the potential's cell as it was.", "Without spin–orbit coupling, which lowers free atoms of Tl, Pb, Bi and Po, the cohesive energy is too high.", "The states at the Fermi level are averaged over about 0.1 eV.", "A label such as Ba1 counts that element's sites, in the structure's order.", "Our list of phases has no other structure of this formula, so none was compared."], "structure": {"cell": {"a": 7.333, "b": 19.027, "c": 7.269}, "sites": [["Ba", "4c", 0, 0.0682, 0.25], ["Ba", "4c", 0, 0.4154, 0.25], ["Ba", "8d", 0.25, 0.25, 0], ["Bi", "4c", 0, 0.8875, 0.25], ["O", "4c", 0, 0.2795, 0.25], ["Te", "4c", 0, 0.6125, 0.25]], "relaxed_in": "r²SCAN+rVV10", "before_relaxation": {"source": "a calculated one from the Alexandria database", "space_group": "Cmcm", "cell": {"a": 7.476, "b": 19.29, "c": 7.407}, "sites": [["Ba", "4c", 0, 0.0677, 0.25], ["Ba", "4c", 0, 0.4148, 0.25], ["Ba", "8d", 0.25, 0.25, 0], ["Bi", "4c", 0, 0.8871, 0.25], ["O", "4c", 0, 0.2806, 0.25], ["Te", "4c", 0, 0.6136, 0.25]]}}, "values": {"formation_energy_eV_per_atom": -1.816, "energy_above_hull_meV_per_atom": 70, "cohesive_energy_eV_per_atom": 4.22, "band_gap_eV": 0.0, "states_at_fermi_level_per_eV_per_atom": 0.68, "unenhanced_sommerfeld_coefficient_mJ_per_K2_per_mol_of_atoms": 1.6, "density_g_per_cm3": 5.91, "volume_Å3_per_atom": 36.22, "magnetic_order": "none", "formation_energy_with_spin_orbit_eV_per_atom": -1.807, "band_gap_with_spin_orbit_eV": 0.0, "states_at_fermi_level_with_spin_orbit_per_eV_per_atom": 0.67, "dimensions_of_bonding": 3, "is_polar": false, "nearest_neighbours_Å": {"Ba–O": 2.59, "Ba–Bi": 3.44, "Ba–Te": 3.67}, "neighbours": {"Ba1": "3 Bi (1 at 3.44 and 2 at 3.73 Å), 2 Te at 3.76 Å and 6 Ba (4 at 4.32 and 2 at 4.47 Å)", "Ba2": "1 O at 2.59 Å, 3 Te (2 at 3.67 and 1 at 3.75 Å) and 2 Bi at 3.70 Å", "Ba3": "2 O at 2.64 Å (180° apart), 4 Ba (2 at 3.63 and 2 at 3.67 Å), 2 Bi at 3.67 Å and 2 Te at 3.68 Å", "Bi": "9 Ba at 3.44 to 3.73 Å", "O": "5 Ba (1 at 2.59 and 4 at 2.64 Å) [OBa₅ square pyramid]", "Te": "9 Ba at 3.67 to 3.76 Å"}, "lowest_mixture_of_other_formulas": [{"formula": "Ba4Bi2O", "space_group": "I4mm", "share_of_atoms": 0.5, "formation_energy_eV_per_atom": -1.729, "structure_is_from": "the Materials Project"}, {"formula": "Ba2OTe", "space_group": "P4/nmm", "share_of_atoms": 0.286, "formation_energy_eV_per_atom": -2.519, "structure_is_from": "the Materials Project"}, {"formula": "BaTe", "space_group": "Fm-3m", "share_of_atoms": 0.143, "formation_energy_eV_per_atom": -2.114, "structure_is_from": "the Materials Project"}, {"formula": "Ba", "share_of_atoms": 0.071}], "energy_above_that_mixture_meV_per_atom": 70}, "notes_on_the_results": {"notes": ["Through its 2 Te, Ba1 shares corners with 16 Ba (Ba–Te–Ba 71 to 154°). Through its 1 O and 3 Te, Ba2 shares edges with 6 Ba, and corners with 16 Ba (Ba–Te–Ba 77 to 163°). Through its 2 O and 2 Te, Ba3 shares edges with 6 Ba, and corners with 12 Ba (Ba–Te/O–Ba 71 to 155°). That count leaves out Bi.", "The formation energy is relative to bcc Ba, rhombohedral Bi, O₂ molecules and trigonal Te.", "No moments survive from a start with parallel spins."], "on_the_method": {"known_error": "On compounds with a large volume per atom in our tests, it missed measured formation enthalpies by 0.06 eV per atom and volumes by 1.7% on average. Its competing phases and elements may have used any of our builds. Put on one zero, their energies agreed within 0.13 meV per atom in nine of ten, but about one magnetic run in fifty ended in another state."}}, "run_times": {"relaxation_and_ground_state": ["The learned potential PET-MAD, first guess at the structure, which DFT may not use (14 atoms): 13 s on 4 vCPUs (Intel Xeon).", "r²SCAN+rVV10 single point, 2 runs (14 atoms): 13 s (64 k-points, light settings) and 30 s (3×3×3 k-mesh, spin-polarised) on 4 vCPUs (AMD EPYC).", "r²SCAN+rVV10 single point (14 atoms, 64 k-points, spin-polarised, light settings): 10 s on 16 vCPUs (AMD EPYC).", "r²SCAN+rVV10 relaxation, 2 runs (14 atoms): 19 s (72 k-points, 7 steps) and 29 s (200 k-points, 5 steps) on 16 vCPUs (AMD EPYC).", "r²SCAN+rVV10 single point with band energies (14 atoms, 100 k-points, bands at 99 k-points): 20 s on 16 vCPUs (AMD EPYC).", "r²SCAN+rVV10 single point with density of states (14 atoms, 36 k-points, 288-point k-mesh for the density of states): 16 s on 16 vCPUs (AMD EPYC).", "r²SCAN+rVV10+SOC single point with density of states (14 atoms, 36 k-points, 288-point k-mesh for the density of states): 57 s on 16 vCPUs (AMD EPYC).", "Together these used 44 vCPU-minutes."]}}